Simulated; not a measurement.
{"formula": "RbBaVF6", "space_group": "P3m1", "property": "electric field gradients and quadrupole couplings", "method": {"name": "r²SCAN+U (U = 1 eV on V)", "program": "dft", "known_error": "In our tests on 74 crystals, none a known magnet or with a U, 83 quadrupole couplings lay typically 10% from the measured ones, but small ones can be far off, and in four salts with nearly degenerate d orbitals Fe's Mössbauer splittings were mostly 1.6 to 3 times too large."}, "notes": ["The gradients are for atoms at rest. Vzz is the tensor's principal value of largest size. A coupling is the size of eQVzz/h, for the isotope's tabulated quadrupole moment Q (Stone, IAEA, INDC(NDS)-0833, 2021). A site's number counts its element's sites in the structure's order.", "The gradients are those of the magnetic state, whose order, uneven filling of the orbitals or slight distortion can give a site a gradient or an asymmetry that the structure's symmetry forbids. Where it makes a site's atoms differ, the largest is given. An NQR line leaves out the hyperfine field of that order, which would split it.", "The remaining notes are on the crystal's structure and ground state.", "In our tests on five chlorides and bromides, the gap in r²SCAN with a U was up to 1.5 eV too narrow. We have tested no fluoride, whose gap may be several eV too narrow.", "r²SCAN+U can choose the wrong magnetic order, or give one to a crystal that really has none."], "caution": "The crystal's structure or ground state is in some doubt; see the notes after the results.", "structure": {"cell": {"a": 5.797, "c": 4.589}, "sites": [["Rb", "1a", 0, 0, 0], ["Ba", "1b", "1/3", "2/3", 0.4377], ["V", "1c", "2/3", "1/3", 0.7346], ["F", "3d", 0.4987, 0.5013, 0.9496], ["F", "3d", 0.8258, 0.1742, 0.4943]], "relaxed_in": "r²SCAN+U (U = 1 eV on V)", "starting_structure": "a calculated one from the Alexandria database"}, "values": {"sites": {"Rb": {"Vzz_1e21_V_per_m2": -0.81, "asymmetry": 0.0, "isotope": "87Rb", "quadrupole_coupling_size_MHz": 2.62, "highest_NQR_line_MHz": 1.31}, "Ba": {"Vzz_1e21_V_per_m2": -3.53, "asymmetry": 0.0, "isotope": "137Ba", "quadrupole_coupling_size_MHz": 20.1, "highest_NQR_line_MHz": 10.1}, "V": {"Vzz_1e21_V_per_m2": 9.27, "asymmetry": 0.0, "Vzz_axis": "along c", "isotope": "51V", "quadrupole_coupling_size_MHz": 11.6, "highest_NQR_line_MHz": 2.5}, "F1": {"Vzz_1e21_V_per_m2": 5.9, "asymmetry": 0.43}, "F2": {"Vzz_1e21_V_per_m2": 5.12, "asymmetry": 0.41}}}, "ground_state": {"method": "r²SCAN+U", "program": "dft", "energy_above_hull_meV_per_atom": 0, "magnetic_order": "ferromagnetic", "kind_of_order_is_decided_in_this_method": false}, "notes_on_the_results": {"notes": ["By Löwdin's projections, V's d orbitals hold 3.10 electrons, and dxy + dx²−y² − (dxz + dyz)/2 − dz² is +0.51, with z along the axis of Vzz. These counts move charge from anions to cations, so they compare only between sites with like neighbours, and to about 0.03 electron. A positive imbalance makes Vzz more positive, but uneven p orbitals, which aren't counted, often outweigh it.", "The remaining notes are on the crystal's structure and ground state.", "The magnetic order is undecided, since the lowest states are too close to rank with confidence.", "The electrons with a U may settle in several states, and this is the lowest that a search found in this cell."]}, "run_times": {"this_property": ["r²SCAN+U single point with electric field gradients (9 atoms, 384 k-points, spin-polarised): 69 s on 4 vCPUs (Intel Xeon).", "r²SCAN+U single point (9 atoms, 384 k-points, spin-polarised): 62 s on 4 vCPUs (Intel Xeon).", "Together these used 8.7 vCPU-minutes."]}}